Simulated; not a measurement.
{"formula": "RhPtGe2", "space_group": "Pmn2_1", "property": "optical response and colour of a metal", "method": {"name": "r²SCAN", "program": "dft", "known_error": "In our tests on 21 metals, its reflectance near 633 nm missed the measured one by 4 percentage points in the median, but by 19 to 28 in copper, TiN and AuAl₂, and in an earlier test by 38 in VN."}, "notes": ["The spectrum is that of independent particles, without local fields or spin–orbit coupling. The free electrons' damping isn't calculated, but taken as 0.1 eV. The transitions between bands are smeared by 0.1 eV, and their lifetimes, which would smooth peaks and dips, are left out.", "A reflectance is a flat surface's at normal incidence, and the colour is that of its mirror reflection in daylight. They and ε are means over polarisations. The film is free-standing and has that mean ε, and the sunlight is AM1.5G. The sphere is far smaller than the wavelength, and a value for a range is a mean over photon energy.", "The lowest plasmon is taken as the first energy at which ε₁ rises through zero with an ε₂ under 2, or under 5 if that zero is sharp. The strongest peak of energy loss can lie far higher. Over 8 eV ε₁ often grazes zero, so the plasmon can be many eV wide, and another zero could have counted. Its energy hasn't been tested against measurement."], "values": {"unscreened_plasma_energy_of_free_electrons_eV": 3.83, "least_unscreened_plasma_energy_over_polarisations_eV": 2.72, "polarisation_of_plasmon_and_onset": "along a", "lowest_plasmon_eV": 19.3, "interband_onset_eV": null, "reflectance_percent": {"450 nm": 52, "550 nm": 51, "633 nm": 50, "650 nm": 50}, "permittivity_at_633_nm": {"ε1": 12, "ε2": 20}, "interband_ε2": {"0.5 eV": 3.5, "0.75 eV": 7.3, "1 eV": 15, "1.25 eV": 18, "1.5 eV": 20, "2 eV": 20, "3 eV": 17, "5 eV": 12}, "colour_CIELAB": {"L*": 77, "a*": -2, "b*": -1, "C*": 2}, "sunlight_absorbed_by_an_opaque_piece_percent": 50, "daylight_through_a_10_nm_film_percent": 20, "width_of_hyperbolic_range_eV": 0.13, "absorption_of_a_small_sphere_in_water_um2_per_um3": {"400 to 700 nm": 10, "700 to 1350 nm": 3.2}, "mean_interband_ε2_from_800_to_2500_nm": 13}, "structure": {"cell": {"a": 3.629, "b": 5.554, "c": 6.24}, "sites": [["Rh", "2a", 0, 0.2505, 0], ["Pt", "2a", 0, 0.7481, 0.1002], ["Ge", "2a", 0, 0.0597, 0.3799], ["Ge", "2a", 0, 0.5639, 0.7167]], "relaxed_in": "r²SCAN", "starting_structure": "a calculated one from the Open Quantum Materials Database"}, "ground_state": {"method": "r²SCAN", "program": "dft", "energy_above_hull_meV_per_atom": 0, "magnetic_order": "none"}, "notes_on_the_results": {"notes": ["The free electrons' plasma energy is 3.83 eV (5.2 along a, 2.7 along b and 3.1 along c). The plasmon is given for light polarised along a, where the crystal conducts best. That polarisation's ε₁ first rises through zero at 0.84 eV, but with an ε₂ of 12 that is too damped to count as a plasmon. The lowest zero that is sharp, or has little loss, is the plasmon at 19.30 eV.", "Up to 8 eV, the mean ε₂ of the transitions between bands has a local peak of 23 at 2.4 eV. For light polarised along a, the ε₂ of the transitions between bands is already over 1 at 0.3 eV, the lowest energy that is looked at, so no onset is given. A clear window, in which it stays under 1 just above the plasmon, is looked for only where the plasmon lies under 5 eV.", "At 633 nm, by axis, ε is 3.9 + 24i along a, 19 + 12i along b and 14 + 23i along c. Depending on the polarisation, it reflects 54% along a, 44% along b and 51% along c, a contrast of 10 points.", "The absorption of a small sphere of it in water has no strong, clear peak between 0.5 and 5 eV, but rises to 42 μm² per μm³ by 5 eV. The sphere's plasmon needs ε₁ near −3.5 and a small ε₂.", "From 0.62 eV to 0.75 eV the crystal is hyperbolic: ε₁ is negative for one polarisation and positive for another, and in both larger in size than ε₂. The loss matters least at 0.70 eV, where ε is −20 + 12i along a, 9.3 + 5.5i along b and 19 + 13i along c. Its lower end is set by the positive ε₁, and just beyond it ε is 11 + 11i along c. Its upper end is set by the negative ε₁, and just beyond it ε is −11 + 11i along a."]}, "run_times": {"this_property": ["r²SCAN single point with independent-particle optics (8 atoms, 480 k-points, 240-point k-mesh for the optics, 123 bands, k·p interpolation between the k-points): 98 s on 4 vCPUs (AMD EPYC)."]}}